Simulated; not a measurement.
{"formula": "BaZn(BO3)F", "space_group": "P-6", "property": "point defect", "of": {"defect": "F vacancy"}, "method": {"name": "DD-RSH-CAM supercell at one k-point, with the atoms held where r²SCAN left them after a search in PBEsol, and corrected for its size", "program": "VASP 6.6.1, with our DFT code for the band gap and the permittivities, and pydefect 0.10.1 for the correction", "known_error": "Seven anion vacancies' levels were 0.2 eV from measured ones on average."}, "notes": ["Charges from +1 to −1 were calculated, in a supercell of 56 atoms whose images lie 10.0 Å apart. There, at one mean-value k-point, away from Γ, VASP relaxed seven defect structures with PBEsol, and then, with r²SCAN, the best at each charge that the defect held. A relaxation stops, often at its first step in the second functional, once it is predicted to gain under 4 meV more in the first or 8 meV in the second, and that gain is counted. One that runs out of steps may have up to 50 meV left. The size correction (after Kumagai and Oba) uses a static permittivity of 8.9 to 11.7 by axis.", "In our tests on nine oxides of Zn, Cd or main-group metals, DD-RSH-CAM's gap was always wider than the measured one, by 0.7 eV on average. So this gap may be too wide, and levels may lie nearer one edge or both than is given.", "The remaining notes are on the crystal's structure and ground state.", "The gap in r²SCAN is typically 20 to 30% too narrow, by our tests."], "values": {"host_band_gap_eV": 7.75, "stable_charges": [1, -1], "transition_levels": [{"charges": "+1/-1", "above_valence_band_eV": 5.83, "below_conduction_band_eV": 1.92}]}, "structure": {"cell": {"a": 5.062, "c": 4.294}, "sites": [["Ba", "1a", 0, 0, 0], ["Zn", "1d", "1/3", "2/3", 0.5], ["B", "1f", "2/3", "1/3", 0.5], ["O", "3k", 0.3837, 0.074, 0.5], ["F", "1c", "1/3", "2/3", 0]], "relaxed_in": "r²SCAN", "starting_structure": "a measured one from the Crystallography Open Database"}, "ground_state": {"method": "r²SCAN", "program": "our DFT code", "energy_above_hull_meV_per_atom": 8, "magnetic_order": "none"}, "notes_on_the_results": {"notes": ["VASP then ran DD-RSH-CAM on three of the defect's structures and on the perfect cell, with the atoms held. Those are the states that were stable in r²SCAN or might become so, and the hybrid hasn't tested any other charge. The valence-band top is the perfect cell's highest level, moved by r²SCAN's step from its k-point to the true top, and the gap of 7.8 eV is DD-RSH-CAM's by our DFT code. DD-RSH-CAM's share of exact exchange falls from 100% at short range to 34% at long range, which is the inverse of the crystal's electronic permittivity, and is half way between at 0.3 Å.", "As the Fermi level rises through the gap, the defect's charge goes from +1 to −1. (+1/−1) lies 5.83 eV above the valence-band top and 1.92 eV below the conduction-band bottom. It takes more than one electron at once (negative U), and there the charge 0 lies 0.25 eV higher.", "Counting from the valence-band top, the study from r²SCAN's energies, in HSE06's gap of 5.5 eV, has (+1/−1) at 3.96 eV. That puts (+1/−1) 1.52 eV below HSE06's conduction-band bottom.", "At a charge of +1, its 2 nearest Zn (at first 2.15 Å away) move about 0.05 Å outwards. At a charge of −1, its 2 nearest Zn (at first 2.15 Å away) move about 0.9 Å inwards."]}, "run_times": {"this_property": ["Our DFT code, r²SCAN DFPT permittivity and Born charges with their ground state (7 atoms, 150 k-points, further k-points of its own for the field's response): 13 s on 4 vCPUs (AMD EPYC).", "Our DFT code, RPA@r²SCAN dielectric matrix at one q-point with its ground state (7 atoms, 2×2×2 k-mesh, 855 empty bands, 150 eV screening cutoff): 11 s on 4 vCPUs (AMD EPYC).", "Our DFT code, DD-RSH-CAM single point (7 atoms, 80 k-points): 15 s on 16 vCPUs (AMD EPYC).", "Our DFT code, DD-RSH-CAM's screened stand-in single point with band energies (7 atoms, 80 k-points, bands at 3 k-points): 29 s on 16 vCPUs (AMD EPYC).", "Our DFT code, r²SCAN single point (7 atoms, 150 k-points): 5 s on 4 vCPUs (Intel Xeon 6975P-C).", "Our DFT code, HSE06 single point with band energies (7 atoms, 80 k-points, bands at 3 k-points): 20 s on 16 vCPUs (AMD EPYC).", "Our DFT code, r²SCAN single point with band energies (7 atoms, 252 k-points, bands at 4 k-points): 7 s on 4 vCPUs (AMD EPYC).", "Our DFT code, r²SCAN DFPT Γ-point phonons, permittivity and Born charges with their ground state (7 atoms, 150 k-points, further k-points of its own for the field's response): 10 s on 16 vCPUs (AMD EPYC).", "pydefect, finite-size charge corrections, 8 runs: 2 to 3 s each on 4 vCPUs, summing to 17 s.", "Its runs, timed or not, include those on the perfect crystal, and the semilocal search for the defect's structures."]}}